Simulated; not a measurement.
{"material": "amorphous SiO₂/largely crystalline HfO₂ with an oxide layer of 75% Zr and 25% Pb", "family": "dipole layers between amorphous silica and largely crystalline hafnia", "design": {"dopant": "Zr", "codopant": "Pb", "share": 25}, "added_cations_1e14_per_cm2": {"Pb": 1.81, "Zr": 5.44}, "method": "Learned potentials made this structure. NEP89 quenched the two films, and PET-MAD relaxed them, and then, with every mass set to 25 u, melted the middle of the stack at 5000 K, held it at 3200 K for 4.5 ps, cooled it to 1400 K in 9 ps and then to 100 K, and relaxed it. r²SCAN at 500 eV (PAW, Γ point, dipole correction) then relaxed it for up to 12 steps, towards 0.12 eV/Å. Atoms tagged 0 stayed where the potentials put them, and those tagged 2 moved as one body. The undoped stacks' and crystalline oxides' values were calculated beforehand in the DFT code, with the same PAW files. A threshold shift is the vacuum step of a blank, which is the same stack with a layer of HfO₂, less this stack's.", "check_against_measurements": "This method missed its check: for six elements, differences between mean shifts were 0.32 V off, where 0.25 was allowed and predicting no change gives 0.44. That supports a large change's direction, and not its size. The other quantities are unchecked. No measured shift was compared for Pb. No measured shift was compared for Zr.", "limits": "There is no silicon channel, gate metal or fixed charge, and the layer was put at the interface by hand. The potentials have no explicit long-range electrostatics. PET-MAD's energies favour large dipoles more than r²SCAN's do, so it probably exaggerates differences between layers. The slab's free faces can set its gap. The melt's height is fixed by an assumed volume for each oxide, which the added thickness mostly repeats.", "note": "This is one small glass. Its step scatters from glass to glass by 0.6 to 1.2 V, depending on the layer, so only the mean of many is a prediction. A state's shares are as the DFT code divides it among the atoms, and another division would give other shares.", "zero_of_the_shifts": "The blank only adds HfO₂ to HfO₂, which should shift nothing, yet its vacuum step lies 0.26 ± 0.05 V from that of the stack with no layer, for an unknown cause. So the zero of these shifts is unsure by about that much, and those from the blank were mostly more negative than the measured ones. This layer's mean shift is negative from the blank and positive from the stack with no layer, so the calculation doesn't show which way it moves a threshold.", "threshold_shift_of_all_cells_V": {"mean": -0.246, "standard_error": 0.059, "cells": 128, "mean_from_the_stack_with_no_layer": 0.019}, "r2SCAN": {"vacuum_step_hafnia_less_silica_eV": -0.817, "slab_gap_eV": 4.0, "highest_filled_state_shares": {"O": 0.95, "Si": 0.0, "Hf": 0.05, "Zr": 0.0, "Pb": 0.0}, "lowest_empty_state_shares": {"O": 0.39, "Si": 0.03, "Hf": 0.01, "Zr": 0.01, "Pb": 0.56}, "threshold_shift_V": -0.553, "largest_force_left_eV_per_angstrom": 0.08, "dopants": {"Pb": {"effective_coordination_number": 3.51, "oxygen_bond_angstrom": 2.374, "share_of_its_oxygens_on_Si": 0.5, "share_of_its_oxygens_on_Hf": 0.62}, "Zr": {"effective_coordination_number": 4.72, "oxygen_bond_angstrom": 2.038, "share_of_its_oxygens_on_Si": 0.26, "share_of_its_oxygens_on_Hf": 0.74}}, "Si_O_Si_bridges": 43, "oxygens_on_one_Si": 10, "O_O_bonds": 0}, "structure_from_the_learned_potentials": {"cell_angstrom": [10.5, 10.5, 29.0], "elements": "O O Si O O O O Si Si O O Si O O O Si O O Si Si Si O O Si O O O Si O O Si Si O O O O O Si Si O O O Si Si O O Si O O Si O O O O O O O O O Si O Si Si O O O O Si Si O O Si Hf O O O Hf Hf O O O Hf O Hf O Hf Hf O O Hf Hf O O O O Hf O O O O Hf Hf O Hf Hf O O O O O O O O O Hf Hf Hf Hf O O O O O Hf O O Hf O O O O Hf O O O Hf Hf O O O Hf O O O O Zr Zr O O Zr O O O Pb Pb Zr O O O O O O Zr Zr O O", "tags": "1000101110101100011011011111001100111011010100010001010111100101000010001122121211112122222221222112121221121122111212221221111111121222112212211111111111111111111111", "positions_angstrom": [[10.076, 2.487, 10.74], [0.514, 7.755, 7.867], [7.578, 5.099, 5.905], [5.448, 2.96, 7.26], [10.014, 10.26, 10.822], [6.96, 9.418, 5.688], [0.876, 7.079, 14.901], [9.784, 3.522, 12.004], [2.944, 0.344, 9.341], [1.35, 4.02, 5.321], [1.902, 9.84, 11.821], [0.034, 3.964, 6.305], [1.505, 1.087, 9.742], [5.047, 7.742, 14.61], [3.249, 5.728, 5.551], [6.077, 6.374, 8.159], [7.47, 6.648, 5.332], [9.699, 6.358, 9.443], [10.372, 1.065, 9.918], [3.808, 7.034, 6.315], [4.916, 2.35, 10.916], [5.509, 3.286, 12.07], [5.039, 7.69, 5.487], [6.796, 3.429, 13.053], [4.322, 9.676, 12.805], [6.058, 1.325, 10.376], [3.64, 1.439, 11.52], [6.686, 7.642, 10.794], [6.71, 7.757, 7.592], [0.316, 5.029, 7.497], [5.924, 10.432, 9.503], [3.09, 0.224, 12.536], [4.504, 6.445, 7.689], [2.979, 3.756, 7.392], [6.743, 2.135, 14.001], [4.349, 9.999, 9.788], [5.998, 7.44, 18.351], [4.164, 3.02, 8.216], [9.612, 6.627, 11.02], [0.177, 7.76, 11.574], [4.05, 3.232, 5.068], [1.847, 6.038, 9.45], [5.555, 2.891, 5.653], [0.31, 9.388, 11.949], [9.461, 0.794, 8.499], [3.743, 1.508, 8.625], [9.966, 0.881, 6.97], [6.726, 9.143, 10.161], [0.534, 10.145, 6.657], [2.902, 4.169, 5.801], [2.411, 9.718, 8.397], [6.186, 6.478, 9.765], [6.595, 4.036, 5.141], [10.108, 5.156, 11.656], [0.008, 2.388, 6.693], [8.195, 3.423, 12.246], [7.316, 10.352, 15.234], [3.138, 7.255, 13.13], [5.688, 7.546, 12.088], [0.559, 6.25, 8.508], [9.084, 4.483, 5.74], [6.5, 1.242, 15.349], [1.488, 8.949, 7.311], [4.47, 3.493, 9.776], [8.576, 0.774, 6.16], [6.12, 1.372, 5.478], [6.996, 5.216, 7.441], [7.029, 0.372, 6.414], [4.529, 8.098, 13.079], [2.605, 8.134, 6.425], [6.599, 0.377, 8.039], [6.583, 7.89, 5.968], [1.797, 2.11, 18.55], [8.318, 8.986, 20.235], [6.569, 5.569, 23.923], [1.65, 0.321, 22.117], [4.492, 3.798, 19.874], [2.761, 9.068, 22.399], [3.044, 2.047, 20.236], [9.427, 3.819, 21.919], [3.064, 5.516, 20.226], [1.978, 5.516, 18.461], [10.03, 9.028, 16.443], [9.74, 3.825, 19.782], [4.126, 2.071, 23.888], [1.818, 9.034, 18.426], [0.174, 0.318, 23.505], [4.18, 0.322, 21.923], [9.375, 2.071, 23.879], [2.764, 2.071, 22.408], [8.011, 5.568, 22.396], [9.374, 5.574, 23.875], [6.57, 9.064, 23.924], [0.762, 0.341, 18.286], [1.318, 2.069, 23.932], [5.425, 0.315, 23.508], [4.177, 3.818, 21.924], [8.348, 2.047, 20.271], [8.407, 0.321, 18.324], [6.896, 3.816, 22.117], [4.52, 7.353, 19.824], [5.424, 7.316, 23.502], [6.388, 5.616, 16.473], [5.425, 3.817, 23.509], [8.012, 2.068, 22.401], [5.591, 5.578, 20.022], [8.324, 5.625, 20.25], [1.647, 3.819, 22.118], [0.403, 5.57, 19.934], [0.322, 8.941, 19.841], [9.424, 7.318, 21.912], [6.897, 0.317, 22.114], [0.682, 3.816, 18.148], [3.153, 7.348, 18.375], [7.102, 2.05, 18.572], [0.172, 3.819, 23.507], [9.871, 6.956, 16.234], [2.761, 5.57, 22.402], [1.316, 5.571, 23.926], [9.428, 0.322, 21.917], [8.562, 7.097, 18.053], [4.175, 7.316, 21.918], [6.569, 2.065, 23.928], [4.446, 0.352, 19.786], [5.603, 2.054, 20.06], [3.004, 9.197, 20.147], [9.778, 0.312, 19.77], [0.187, 3.274, 13.326], [3.233, 3.763, 18.281], [5.82, 3.798, 18.288], [0.341, 2.095, 20.011], [0.172, 7.318, 23.499], [0.703, 7.152, 17.935], [1.644, 7.319, 22.107], [4.127, 9.067, 23.874], [8.011, 9.068, 22.394], [6.68, 6.51, 14.816], [10.187, 9.721, 13.381], [6.895, 7.318, 22.106], [1.318, 9.066, 23.924], [9.74, 7.21, 19.746], [9.376, 9.069, 23.869], [4.125, 5.571, 23.879], [2.554, 0.768, 13.934], [5.574, 9.124, 20.165], [0.26, 3.221, 15.395], [2.7, 7.258, 15.317], [3.235, 0.465, 18.073], [1.94, 2.214, 16.31], [9.313, 10.194, 15.129], [9.733, 1.602, 15.532], [6.917, 2.194, 16.555], [2.807, 5.61, 16.38], [4.674, 3.907, 16.318], [2.252, 5.519, 11.474], [7.037, 5.538, 18.523], [6.61, 4.867, 13.752], [8.339, 3.825, 18.372], [2.526, 9.091, 16.265], [8.124, 7.149, 11.393], [4.9, 0.942, 15.499], [8.357, 7.419, 14.971], [3.047, 0.548, 15.895], [7.035, 9.152, 18.692], [5.899, 0.268, 18.303], [9.922, 4.914, 15.893]]}, "structure_after_r2SCAN": {"cell_angstrom": [10.5, 10.5, 29.0], "elements": "O O Si O O O O Si Si O O Si O O O Si O O Si Si Si O O Si O O O Si O O Si Si O O O O O Si Si O O O Si Si O O Si O O Si O O O O O O O O O Si O Si Si O O O O Si Si O O Si Hf O O O Hf Hf O O O Hf O Hf O Hf Hf O O Hf Hf O O O O Hf O O O O Hf Hf O Hf Hf O O O O O O O O O Hf Hf Hf Hf O O O O O Hf O O Hf O O O O Hf O O O Hf Hf O O O Hf O O O O Zr Zr O O Zr O O O Pb Pb Zr O O O O O O Zr Zr O O", "tags": "1000101110101100011011011111001100111011010100010001010111100101000010001122121211112122222221222112121221121122111212221221111111121222112212211111111111111111111111", "positions_angstrom": [[10.133, 2.54, 10.652], [0.514, 7.755, 7.867], [7.578, 5.099, 5.905], [5.448, 2.96, 7.26], [10.03, 10.305, 10.794], [6.96, 9.418, 5.688], [0.987, 7.21, 14.603], [9.817, 3.575, 11.903], [2.952, 0.34, 9.348], [1.35, 4.02, 5.321], [1.967, 9.785, 11.616], [0.034, 3.964, 6.305], [1.512, 1.114, 9.685], [5.023, 7.763, 14.535], [3.249, 5.728, 5.551], [6.077, 6.374, 8.159], [7.47, 6.648, 5.332], [9.678, 6.354, 9.399], [10.393, 1.098, 9.884], [3.808, 7.034, 6.315], [4.919, 2.327, 10.847], [5.475, 3.235, 12.036], [5.039, 7.69, 5.487], [6.879, 3.414, 12.837], [4.347, 9.676, 12.695], [6.076, 1.305, 10.354], [3.622, 1.4, 11.364], [6.742, 7.638, 10.774], [6.71, 7.757, 7.592], [0.316, 5.029, 7.497], [5.939, 10.411, 9.491], [3.097, 0.187, 12.385], [4.504, 6.445, 7.689], [2.979, 3.756, 7.392], [7.049, 2.042, 13.656], [4.372, 9.97, 9.74], [6.192, 7.472, 17.974], [4.164, 3.02, 8.216], [9.654, 6.648, 10.973], [0.209, 7.796, 11.476], [4.05, 3.232, 5.068], [1.84, 6.04, 9.446], [5.555, 2.891, 5.653], [0.365, 9.402, 11.859], [9.461, 0.794, 8.499], [3.743, 1.508, 8.625], [9.966, 0.881, 6.97], [6.756, 9.136, 10.152], [0.534, 10.145, 6.657], [2.902, 4.169, 5.801], [2.411, 9.718, 8.397], [6.19, 6.482, 9.765], [6.595, 4.036, 5.141], [10.189, 5.209, 11.608], [0.008, 2.388, 6.693], [8.203, 3.572, 11.94], [7.484, 10.349, 15.039], [3.195, 7.235, 12.96], [5.809, 7.539, 12.123], [0.559, 6.25, 8.508], [9.084, 4.483, 5.74], [6.635, 1.218, 15.005], [1.488, 8.949, 7.311], [4.495, 3.507, 9.747], [8.576, 0.774, 6.16], [6.12, 1.372, 5.478], [6.996, 5.216, 7.441], [7.029, 0.372, 6.414], [4.554, 8.108, 12.991], [2.605, 8.134, 6.425], [6.599, 0.377, 8.039], [6.583, 7.89, 5.968], [2.046, 2.116, 18.216], [8.572, 9.017, 19.847], [6.845, 5.581, 23.542], [1.926, 0.333, 21.736], [4.722, 3.831, 19.507], [3.037, 9.08, 22.018], [3.307, 2.057, 19.88], [9.703, 3.831, 21.538], [3.308, 5.584, 19.835], [2.161, 5.513, 18.085], [10.096, 9.091, 16.253], [9.933, 3.826, 19.391], [4.403, 2.083, 23.506], [2.019, 9.034, 18.088], [0.45, 0.329, 23.123], [4.456, 0.333, 21.542], [9.651, 2.082, 23.498], [3.04, 2.082, 22.027], [8.287, 5.58, 22.014], [9.65, 5.585, 23.494], [6.846, 9.076, 23.543], [1.004, 0.342, 17.947], [1.594, 2.081, 23.55], [5.701, 0.327, 23.127], [4.453, 3.83, 21.543], [8.593, 2.067, 19.886], [8.632, 0.371, 17.939], [7.172, 3.828, 21.735], [4.724, 7.374, 19.408], [5.7, 7.328, 23.12], [6.509, 5.673, 16.158], [5.701, 3.829, 23.128], [8.289, 2.08, 22.02], [5.83, 5.616, 19.658], [8.571, 5.626, 19.872], [1.923, 3.831, 21.737], [0.624, 5.545, 19.528], [0.558, 8.957, 19.512], [9.7, 7.329, 21.531], [7.173, 0.329, 21.733], [0.844, 3.778, 17.69], [3.39, 7.308, 17.851], [7.317, 2.069, 18.199], [0.448, 3.83, 23.126], [9.964, 7.053, 15.895], [3.037, 5.582, 22.02], [1.592, 5.583, 23.544], [9.704, 0.334, 21.535], [8.739, 7.143, 17.731], [4.451, 7.328, 21.536], [6.846, 2.077, 23.546], [4.714, 0.363, 19.416], [5.854, 2.073, 19.68], [3.277, 9.14, 19.746], [10.006, 0.332, 19.393], [0.166, 3.308, 13.242], [3.424, 3.79, 17.959], [6.026, 3.83, 17.935], [0.581, 2.127, 19.642], [0.448, 7.33, 23.118], [0.899, 7.197, 17.597], [1.92, 7.331, 21.726], [4.403, 9.078, 23.493], [8.287, 9.079, 22.012], [6.736, 6.559, 14.493], [10.337, 9.774, 13.313], [7.171, 7.33, 21.725], [1.595, 9.077, 23.543], [9.973, 7.228, 19.382], [9.652, 9.081, 23.488], [4.401, 5.583, 23.498], [2.492, 0.774, 13.72], [5.829, 9.135, 19.789], [0.447, 3.378, 15.36], [2.783, 7.238, 15.188], [3.479, 0.502, 17.74], [2.194, 2.234, 16.039], [9.493, 10.392, 15.031], [9.91, 1.77, 15.542], [6.94, 2.255, 16.186], [2.686, 5.448, 15.996], [4.936, 3.869, 15.951], [2.258, 5.504, 11.477], [7.243, 5.57, 18.163], [6.653, 4.805, 13.606], [8.528, 3.833, 17.986], [2.601, 9.147, 15.988], [8.167, 7.143, 11.37], [5.032, 0.95, 15.027], [8.413, 7.424, 14.675], [3.205, 0.56, 15.605], [7.271, 9.159, 18.31], [6.126, 0.276, 17.914], [9.992, 5.044, 15.675]]}, "run_times": ["melt and quench of 2 cells with the learned potential PET-MAD, 64 runs (166 atoms): 2,293 to 5,320 s each on 4 vCPUs (AMD EPYC, Intel Xeon).", "r²SCAN relaxation, 128 runs (166 atoms): 128 to 1,080 s each on 16 vCPUs (AMD EPYC, Intel Xeon).", "HSE06 single point, 4 runs (166 atoms): 468 to 737 s each on 16 vCPUs (AMD EPYC, Intel Xeon)."]}